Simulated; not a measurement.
{"formula": "NaCaAlF6", "space_group": "P321", "property": "infrared spectrum", "method": {"name": "r²SCAN, from the harmonic vibrations at Γ and the Born charges", "program": "dft", "known_error": "In our tests of r²SCAN on 200 measured infrared and Raman lines of 41 crystals, half of the frequencies were within 1.6% and nine in ten within 7%, soft ones worst, but no intensity was compared with a measurement."}, "notes": ["By symmetry, the optical modes are 12A1, seen in Raman spectra alone; 14A2, seen in infrared spectra alone; and 26E, seen in both Raman and infrared spectra.", "Only a few kinds of bond are examined in naming a mode's motion, so it may also stretch others.", "The lines are at their harmonic, transverse frequencies. Stability away from Γ wasn't calculated. Intensities are areas, averaged over directions and for a mole of the formula as it's written. A relative one has the largest as 100, and is null where symmetry forbids the line. Brackets give the direction of the field that is absorbed. Only the main shares of the kinetic energy are given.", "The remaining notes are on the crystal's structure and ground state.", "The gap of a halide in r²SCAN is typically 25 to 35% too narrow, by our tests."], "structure": {"cell": {"a": 8.913, "c": 5.055}, "sites": [["Na", "3e", 0.2877, 0, 0], ["Ca", "3f", 0.6284, 0, 0.5], ["Al", "1b", 0, 0, 0.5], ["Al", "2d", "1/3", "2/3", -0.0004], ["F", "6g", 0.0852, 0.8913, 0.2992], ["F", "6g", 0.1428, 0.5542, 0.2076], ["F", "6g", 0.2248, 0.7492, 0.7919]], "relaxed_in": "r²SCAN", "starting_structure": "a measured one from the Crystallography Open Database"}, "values": {"infrared_active_lines": 40, "strongest_line_cm-1": 571, "its_intensity_km_per_mol": 784, "total_intensity_km_per_mol": 2415, "highest_polar_longitudinal_frequency_cm-1": 675, "lines": [{"frequency_cm-1": 58, "symmetry": "A1", "relative_intensity": null, "raman_active": true, "kinetic_energy": "F 91%", "motion": "shifts AlF₆ groups"}, {"frequency_cm-1": 62, "symmetry": "A2 (∥ c)", "relative_intensity": 0, "raman_active": false, "kinetic_energy": "F 88%", "motion": "shifts AlF₆ groups"}, {"frequency_cm-1": 86, "symmetry": "E (⊥ c)", "relative_intensity": 1, "raman_active": true, "kinetic_energy": "F 79%", "motion": "turns AlF₆ groups"}, {"frequency_cm-1": 96, "symmetry": "A2 (∥ c)", "relative_intensity": 7, "raman_active": false, "kinetic_energy": "F 75%", "motion": "turns AlF₆ groups"}, {"frequency_cm-1": 98, "symmetry": "E (⊥ c)", "relative_intensity": 2, "raman_active": true, "kinetic_energy": "F 79%", "motion": "turns AlF₆ groups"}, {"frequency_cm-1": 112, "symmetry": "E (⊥ c)", "relative_intensity": 2, "raman_active": true, "kinetic_energy": "F 86%", "motion": "turns AlF₆ groups"}, {"frequency_cm-1": 128, "symmetry": "A2 (∥ c)", "relative_intensity": 0, "raman_active": false, "kinetic_energy": "F 44%, Ca 31%, Na 22%"}, {"frequency_cm-1": 139, "symmetry": "E (⊥ c)", "relative_intensity": 1, "raman_active": true, "kinetic_energy": "F 68%, Ca 17%"}, {"frequency_cm-1": 139, "symmetry": "A1", "relative_intensity": null, "raman_active": true, "kinetic_energy": "F 40%, Ca 31%, Na 28%"}, {"frequency_cm-1": 150, "symmetry": "E (⊥ c)", "relative_intensity": 0, "raman_active": true, "kinetic_energy": "F 74%"}, {"frequency_cm-1": 170, "symmetry": "A2 (∥ c)", "relative_intensity": 0, "raman_active": false, "kinetic_energy": "F 42%, Na 30%, Ca 19%"}, {"frequency_cm-1": 196, "symmetry": "E (⊥ c)", "relative_intensity": 0, "raman_active": true, "kinetic_energy": "Ca 50%, F 32%, Na 18%"}, {"frequency_cm-1": 201, "symmetry": "E (⊥ c)", "relative_intensity": 6, "raman_active": true, "kinetic_energy": "F 45%, Na 29%, Ca 26%"}, {"frequency_cm-1": 207, "symmetry": "E (⊥ c)", "relative_intensity": 0, "raman_active": true, "kinetic_energy": "Na 55%, Ca 26%, F 17%"}, {"frequency_cm-1": 212, "symmetry": "A1", "relative_intensity": null, "raman_active": true, "kinetic_energy": "F 80%"}, {"frequency_cm-1": 223, "symmetry": "E (⊥ c)", "relative_intensity": 11, "raman_active": true, "kinetic_energy": "F 53%, Na 34%"}, {"frequency_cm-1": 229, "symmetry": "A2 (∥ c)", "relative_intensity": 0, "raman_active": false, "kinetic_energy": "Na 52%, F 42%"}, {"frequency_cm-1": 232, "symmetry": "E (⊥ c)", "relative_intensity": 10, "raman_active": true, "kinetic_energy": "F 57%, Ca 39%"}, {"frequency_cm-1": 246, "symmetry": "E (⊥ c)", "relative_intensity": 2, "raman_active": true, "kinetic_energy": "Na 63%, F 26%"}, {"frequency_cm-1": 246, "symmetry": "A1", "relative_intensity": null, "raman_active": true, "kinetic_energy": "F 79%"}, {"frequency_cm-1": 255, "symmetry": "A1", "relative_intensity": null, "raman_active": true, "kinetic_energy": "F 65%, Na 34%", "motion": "bends AlF₆ groups"}, {"frequency_cm-1": 272, "symmetry": "E (⊥ c)", "relative_intensity": 0, "raman_active": true, "kinetic_energy": "F 80%", "motion": "bends AlF₆ groups"}, {"frequency_cm-1": 276, "symmetry": "E (⊥ c)", "relative_intensity": 6, "raman_active": true, "kinetic_energy": "F 68%, Ca 17%"}, {"frequency_cm-1": 276, "symmetry": "A1", "relative_intensity": null, "raman_active": true, "kinetic_energy": "F 47%, Ca 36%, Na 17%"}, {"frequency_cm-1": 283, "symmetry": "A2 (∥ c)", "relative_intensity": 10, "raman_active": false, "kinetic_energy": "F 55%, Ca 28%, Na 17%"}, {"frequency_cm-1": 291, "symmetry": "A2 (∥ c)", "relative_intensity": 1, "raman_active": false, "kinetic_energy": "Ca 52%, F 45%"}, {"frequency_cm-1": 292, "symmetry": "E (⊥ c)", "relative_intensity": 32, "raman_active": true, "kinetic_energy": "F 64%, Ca 18%"}, {"frequency_cm-1": 305, "symmetry": "A2 (∥ c)", "relative_intensity": 15, "raman_active": false, "kinetic_energy": "F 42%, Na 40%"}, {"frequency_cm-1": 320, "symmetry": "E (⊥ c)", "relative_intensity": 0, "raman_active": true, "kinetic_energy": "F 93%", "motion": "bends AlF₆ groups"}, {"frequency_cm-1": 335, "symmetry": "E (⊥ c)", "relative_intensity": 0, "raman_active": true, "kinetic_energy": "F 89%", "motion": "bends AlF₆ groups"}, {"frequency_cm-1": 346, "symmetry": "A2 (∥ c)", "relative_intensity": 0, "raman_active": false, "kinetic_energy": "F 87%", "motion": "bends AlF₆ groups"}, {"frequency_cm-1": 352, "symmetry": "E (⊥ c)", "relative_intensity": 0, "raman_active": true, "kinetic_energy": "F 86%", "motion": "bends AlF₆ groups"}, {"frequency_cm-1": 355, "symmetry": "A1", "relative_intensity": null, "raman_active": true, "kinetic_energy": "F 96%", "motion": "bends AlF₆ groups"}, {"frequency_cm-1": 374, "symmetry": "A1", "relative_intensity": null, "raman_active": true, "kinetic_energy": "F 72%, Al 28%", "motion": "bends AlF₆ groups"}, {"frequency_cm-1": 376, "symmetry": "A2 (∥ c)", "relative_intensity": 7, "raman_active": false, "kinetic_energy": "F 80%, Al 19%", "motion": "bends AlF₆ groups"}, {"frequency_cm-1": 392, "symmetry": "A2 (∥ c)", "relative_intensity": 0, "raman_active": false, "kinetic_energy": "F 65%, Al 17%", "motion": "bends AlF₆ groups"}, {"frequency_cm-1": 394, "symmetry": "E (⊥ c)", "relative_intensity": 0, "raman_active": true, "kinetic_energy": "F 93%", "motion": "stretches Al–F antisymmetrically"}, {"frequency_cm-1": 398, "symmetry": "E (⊥ c)", "relative_intensity": 0, "raman_active": true, "kinetic_energy": "F 88%", "motion": "stretches Al–F antisymmetrically"}, {"frequency_cm-1": 403, "symmetry": "E (⊥ c)", "relative_intensity": 2, "raman_active": true, "kinetic_energy": "F 96%", "motion": "stretches Al–F antisymmetrically"}, {"frequency_cm-1": 416, "symmetry": "A1", "relative_intensity": null, "raman_active": true, "kinetic_energy": "F 89%", "motion": "bends AlF₆ groups"}, {"frequency_cm-1": 431, "symmetry": "E (⊥ c)", "relative_intensity": 16, "raman_active": true, "kinetic_energy": "F 80%, Al 15%", "motion": "bends AlF₆ groups"}, {"frequency_cm-1": 444, "symmetry": "E (⊥ c)", "relative_intensity": 1, "raman_active": true, "kinetic_energy": "F 87%", "motion": "bends AlF₆ groups"}, {"frequency_cm-1": 467, "symmetry": "E (⊥ c)", "relative_intensity": 9, "raman_active": true, "kinetic_energy": "F 85%", "motion": "bends AlF₆ groups"}, {"frequency_cm-1": 551, "symmetry": "A1", "relative_intensity": null, "raman_active": true, "kinetic_energy": "F 99%", "motion": "stretches Al–F symmetrically"}, {"frequency_cm-1": 556, "symmetry": "A2 (∥ c)", "relative_intensity": 27, "raman_active": false, "kinetic_energy": "F 70%, Al 28%", "motion": "stretches Al–F"}, {"frequency_cm-1": 558, "symmetry": "A1", "relative_intensity": null, "raman_active": true, "kinetic_energy": "F 77%, Al 22%", "motion": "stretches Al–F"}, {"frequency_cm-1": 568, "symmetry": "A1", "relative_intensity": null, "raman_active": true, "kinetic_energy": "F 65%, Al 34%", "motion": "stretches Al–F"}, {"frequency_cm-1": 571, "symmetry": "E (⊥ c)", "relative_intensity": 100, "raman_active": true, "kinetic_energy": "Al 57%, F 43%", "motion": "stretches Al–F antisymmetrically"}, {"frequency_cm-1": 572, "symmetry": "A2 (∥ c)", "relative_intensity": 31, "raman_active": false, "kinetic_energy": "F 68%, Al 29%", "motion": "stretches Al–F"}, {"frequency_cm-1": 578, "symmetry": "A2 (∥ c)", "relative_intensity": 3, "raman_active": false, "kinetic_energy": "Al 59%, F 40%", "motion": "stretches Al–F antisymmetrically"}, {"frequency_cm-1": 616, "symmetry": "E (⊥ c)", "relative_intensity": 1, "raman_active": true, "kinetic_energy": "Al 61%, F 37%", "motion": "stretches Al–F antisymmetrically"}, {"frequency_cm-1": 635, "symmetry": "E (⊥ c)", "relative_intensity": 1, "raman_active": true, "kinetic_energy": "Al 60%, F 39%", "motion": "stretches Al–F antisymmetrically"}]}, "ground_state": {"method": "r²SCAN", "program": "dft", "energy_above_hull_meV_per_atom": 0, "magnetic_order": "none"}, "notes_on_the_results": {"notes": ["The Born charges, as means over directions and each element's atoms, are 1.05 for Na, 2.31 for Ca, 2.80 for Al and −1.02 for F. A line's dipole needn't follow from the mean Born charges, since their principal values run from −1.45 to −0.74 for F."]}, "run_times": {"this_property": ["r²SCAN DFPT Γ-point phonons, permittivity and Born charges with their ground state (27 atoms, 36 k-points, further k-points of its own for the field's response): 2.9 min on 4 vCPUs (Intel Xeon 6975P-C)."]}}